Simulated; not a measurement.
{"formula": "Ta6Nb3Zn", "space_group": "P2_1/m", "property": "orbital make-up of the electronic states", "method": {"name": "r²SCAN, with Löwdin's projections of the states", "program": "our DFT code", "known_error": "In our tests on 61 crystals, our DFT code and VASP agreed within 0.05 eV on a centre and 1 point on a share nine times in ten, but another choice of orbitals often changes a share by 10 to 60% of itself, and typically moves a centre by 0.1 eV, or by 0.3 for an early metal's d and 0.7 for a metal's p."}, "notes": ["Our DFT code projects the states on free atoms' orbitals, made orthogonal by Löwdin's method, and our own script averages over energy, so counts and shares are approximate.", "A shell's centre is the mean energy of the middle 80% of its filled states, over all its element's atoms, and its marks are the means around their 10% and 90% points. Its count includes its share of the bonds, so a formally empty shell has one too.", "In our tests against measurement (in arXiv:1505.05245 and arXiv:2007.11150), r²SCAN put the d states of Zn and Cd 1.6 to 3.2 eV too high.", "Energies are from the Fermi level, and states are counted down to −17 eV. A shell may have gaps between its marks, so its centre is a mean and needn't be a level. Weight in a distant band can pull a mark far out, and the centre too.", "Densities of states are of both spins, and are converged to about 5%, except beside narrow peaks and in dips. Those at the Fermi level are averaged over about 0.1 eV, so beside a steep edge they take in its tail.", "The rest of the states lies in shells that aren't named, such as most elements' outer s, or in no orbital, as between the atoms. Most metals' empty p shells aren't projected on, so their neighbours' counts and shares take in part of that weight.", "These states are calculated without spin–orbit coupling, which would split Ta 5d."], "values": {"filled_shells": {"Ta 5d": {"electrons_per_atom": 4.0, "centre_eV": -1.8, "lower_mark_eV": -3.8, "upper_mark_eV": -0.4}, "Nb 4d": {"electrons_per_atom": 4.4, "centre_eV": -1.82, "lower_mark_eV": -3.7, "upper_mark_eV": -0.4}, "Zn 3d": {"electrons_per_atom": 9.9, "centre_eV": -7.21, "lower_mark_eV": -7.3, "upper_mark_eV": -7.1}}, "states_at_the_fermi_level_per_eV_per_atom": 0.98, "mean_states_per_eV_per_atom_in_ranges_from_the_fermi_level": {"−1.5 to 0 eV": 1.3, "−0.3 to 0 eV": 1.06, "0 to 0.3 eV": 0.86, "0 to 1.5 eV": 0.62}, "shares_at_the_fermi_level_percent": {"Ta 5d": 56, "Nb 4d": 29, "the rest": 15}, "states_at_the_fermi_level_per_eV_per_atom_of_its_element": {"Ta 5d": 0.91, "Nb 4d": 0.93, "Zn 3d": 0.028}}, "structure": {"cell": {"a": 7.959, "b": 4.705, "c": 9.865, "beta": 107.2}, "sites": [["Ta", "2e", 0.0408, 0.25, 0.3945], ["Ta", "2e", 0.2617, 0.25, 0.9985], ["Ta", "2e", 0.3458, 0.25, 0.2965], ["Ta", "2e", 0.4509, 0.25, 0.5918], ["Ta", "2e", 0.6417, 0.25, 0.1885], ["Ta", "2e", 0.8682, 0.25, 0.8013], ["Nb", "2e", 0.1631, 0.25, 0.7032], ["Nb", "2e", 0.7478, 0.25, 0.4992], ["Nb", "2e", 0.9415, 0.25, 0.0953], ["Zn", "2e", 0.5612, 0.25, 0.8846]], "relaxed_in": "r²SCAN", "starting_structure": "a calculated one from the Alexandria database"}, "ground_state": {"method": "r²SCAN", "program": "our DFT code", "energy_above_hull_meV_per_atom": 51, "magnetic_order": "none"}, "notes_on_the_results": {"notes": ["Within 1.5 eV of the Fermi level the density of states, per eV and atom and averaged over about 0.1 eV, is highest (1.57) at the lower end of that range. Within 1.5 eV of the Fermi level it is lowest (0.39) at +1.30 eV."]}, "run_times": {"this_property": ["Our DFT code, r²SCAN single point with density of states (20 atoms, 160 k-points, 882-point k-mesh for the density of states): 3.2 min on 16 vCPUs (Intel Xeon)."]}}